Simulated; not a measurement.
{"formula": "CdAl4As4Se", "space_group": "R3m", "property": "point defect", "of": {"defect": "As vacancy", "site": ["As", "3a", 0, 0, 0.0512]}, "method": {"name": "r²SCAN supercell at one k-point, searched from several starting structures in PBEsol, corrected for its size, and set against HSE06's band edges", "program": "VASP 6.6.1, with our DFT code for the band edges and the permittivity, and pydefect 0.10.1 for the correction", "known_error": "Seven anion vacancies' levels were 0.6 eV from measured ones on average; formation energies were 0.5 eV off for Schottky and Frenkel pairs, nearly all in halides, and a like calculation of neutral oxygen vacancies was 0.8 eV off."}, "notes": ["The remaining notes are on the crystal's structure and ground state.", "The gap in r²SCAN is typically 20 to 30% too narrow, by our tests."], "caution": "Some of these results are doubtful; see the notes after them.", "values": {"host_band_gap_eV": 2.24, "stable_charges": [3, 1, 0, -1], "further_charges_may_be_stable": true, "transition_levels": [{"charges": "+3/+1", "above_valence_band_eV": 0.28, "below_conduction_band_eV": 1.96}, {"charges": "+1/0", "above_valence_band_eV": 1.15, "below_conduction_band_eV": 1.09}, {"charges": "0/-1", "above_valence_band_eV": 1.6, "below_conduction_band_eV": 0.64}], "formation_energy_with_fermi_level_at_valence_band_top_eV": {"+3": 1.06, "+2": 1.68, "+1": 1.62, "0": 2.77, "-1": 4.37, "-2": 6.71, "-3": 9.23}, "formation_energy_with_fermi_level_in_mid_gap_eV": 2.74, "growth_for_these_energies": {"favours_the_defect": "most", "chemical_potentials_from_elements_at_0_K_eV": {"As": -0.9}, "in_equilibrium_with": ["the phases into which the crystal would decompose, in its place", "elemental Cd", "solid AlAs from the Materials Project", "solid CdSe from the Materials Project", "solid CdAl₂Se₄ from the Materials Project"]}, "opposite_growth": {"chemical_potentials_from_elements_at_0_K_eV": {"As": 0.0}, "in_equilibrium_with": ["the phases into which the crystal would decompose, in its place", "elemental As"], "adds_to_formation_energy_eV": 0.9}, "unpaired_electrons": {"+3": 0, "+1": 0, "0": 1, "-1": 0}, "capture_of_a_carrier": {"charge_before": 0, "captures": "hole", "zero_phonon_line_eV": 1.15, "relaxation_energy_eV": 0.68, "mean_phonon_energy_meV": 20, "huang_rhys_factor": null, "classical_barrier_to_nonradiative_capture_eV": 0.08, "emission_peak_if_radiative_eV": 0.47, "emission_width_at_300_K_eV": 0.45}}, "structure": {"cell": {"a": 4.05, "c": 50.354}, "sites": [["Cd", "3a", 0, 0, 0], ["Al", "3a", 0, 0, 0.1964], ["Al", "3a", 0, 0, 0.4], ["Al", "3a", 0, 0, 0.5944], ["Al", "3a", 0, 0, 0.7982], ["As", "3a", 0, 0, 0.0512], ["As", "3a", 0, 0, 0.2455], ["As", "3a", 0, 0, 0.4491], ["As", "3a", 0, 0, 0.8473], ["Se", "3a", 0, 0, 0.642]], "relaxed_in": "r²SCAN", "starting_structure": "a calculated one, made by putting other elements into a structure from the Materials Project or the Crystallography Open Database and relaxing it with the learned potential PET-OMat"}, "ground_state": {"method": "r²SCAN", "program": "our DFT code", "energy_above_hull_meV_per_atom": 11, "magnetic_order": "none"}, "notes_on_the_results": {"notes": ["Charges from +3 to −3 were calculated, in a supercell of 70 atoms whose images lie 10.7 Å apart. There, at one mean-value k-point, away from Γ, VASP relaxed 21 defect structures with PBEsol, and then, with r²SCAN, the best at each charge that the defect held. A relaxation stops, often at its first step in the second functional, once it is predicted to gain under 4 meV more in the first or 8 meV in the second, and that gain is counted. One that runs out of steps may have up to 50 meV left. The size correction (after Kumagai and Oba) uses a static permittivity of 10.2 to 10.5 by axis. Of three sites it is on the one that is lowest at a charge of +3, by 0.39 and 0.81 eV in PBEsol. Its other charges were started only there, and on another site its levels may differ. Of the four sites that As has, only three were calculated.", "Aligned by the mean electrostatic potential, HSE06's valence-band top lies 0.24 eV below r²SCAN's, and its conduction-band bottom 0.07 eV above r²SCAN's, whose gap is 1.93 eV with the supercell's settings. Unless it is said below, a deep level stays put while those edges move, so its depth changes by that edge's shift.", "The level (+3/+1) takes more than one electron at once (negative U), and there the charge +2 lies 0.34 eV higher.", "At a charge of +3, its 3 nearest Al (at first 2.46 Å away) move about 0.6 Å outwards, and its nearest Cd (at first 2.58 Å away) moves about 0.95 Å outwards. At a charge of +1, one Cd atom nearby moves 1.2 Å towards the site, and then has 3 Se at 2.96 to 3.20 Å and 2 Al at 3.08 to 3.45 Å. At a charge of 0, with one unpaired electron and 58% of the atoms' spin on one Cd and two Al, one Cd atom nearby moves 2.3 Å, into the empty site, and then has 3 Al at 2.72 to 2.92 Å. At a charge of −1, one Cd atom nearby moves 1.3 Å towards the site, and then has 1 Al at 2.71 Å and 2 Se at 2.98 Å.", "At a charge of −3 it or the atoms near it can rearrange, but the best such structure that was found misses being stable by 0.38 eV where it comes nearest: one Cd atom nearby moves 1.0 Å towards the site, and then has 3 Al at 2.95 to 3.01 Å and 3 Se at 2.96 to 3.16 Å.", "These energies put the crystal 11 meV per atom above its competing phases of other formulas, which is within the functional's error, so it is taken as level with them, which narrows the chemical potentials' range or fixes them.", "At a charge of 0 the defect can capture a hole from the valence-band top, which frees 1.15 eV. The atoms then move, by 13.5 amu^½ Å in mass-weighted distance, and give 0.68 eV to phonons, so the emission peaks at 0.47 eV. Of that relaxation, 0.07 eV is the correction for the cell's size, mostly for the ions' polarisation beyond it. The motion and its forces are only those within the cell. By the forces that set off that motion, the phonons' mean energy is 20 meV, and so the Huang–Rhys factor is 33. That makes the band 0.28 eV wide at half its height in the cold, and 0.45 eV at 300 K. The two states' parabolas cross 0.08 eV up, which is the classical barrier to capture without light. Any error in HSE06's gap passes into these energies. Stiff modes rule the phonons' mean energy, and far softer ones the atoms' motion, so that Huang–Rhys factor can't be trusted. In our tests in GaN, this method's emission peaks were 0.15 to 0.9 eV too low.", "That near the valence-band top, and at so high a charge, (+3/+1) may not lie in the gap at all, given the error of the correction for the cell's size.", "With the Fermi level at the valence-band top, Se on As's site and a distant vacancy of Se together cost 1.6 eV less, so there this vacancy may turn into such a pair.", "At a charge of 0 it has in effect become Cd on As's site beside a vacancy of Cd. No barrier to that change was calculated, so a plain vacancy may persist, with other levels. Only the nearest neighbours are listed, so longer bonds may be left out."]}, "run_times": {"this_property": ["Our DFT code, r²SCAN single point (10 atoms, 49 k-points): 10 s on 4 vCPUs (AMD EPYC).", "Our DFT code, HSE06 single point with band energies (10 atoms, 49 k-points, bands at 1 k-point): 46 s on 16 vCPUs (AMD EPYC).", "Our DFT code, r²SCAN single point with band energies (10 atoms, 100 k-points, bands at 4 k-points): 12 s on 4 vCPUs (AMD EPYC).", "Our DFT code, r²SCAN DFPT Γ-point phonons, permittivity and Born charges with their ground state (10 atoms, 100 k-points, 675-point k-mesh for the density and further k-points of its own for the field's response): 54 s on 16 vCPUs (AMD EPYC).", "pydefect, finite-size charge corrections, 26 runs: 2 to 3 s each on 4 vCPUs (AMD EPYC), summing to 70 s.", "Its runs, timed or not, include those on the perfect crystal, and any on an element, but not those behind its hull of competing phases."]}}